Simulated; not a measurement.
{"fragment": "OH", "formula": "HO", "face": "δ-Ni₂Si(100)", "about": "Part of a network of reactions for the thermal atomic layer deposition of Ni2Si on itself. The slab was cut from the crystal at rev-vdW-DF2's lattice (a = 5.016, b = 3.715, c = 7.040 Å), and is 6.9 Å thick, with its lowest 44% of atoms held and Ni outermost. In rev-vdW-DF2 it had the lowest surface energy, by only 1 to 3%, of 57 endings of 9 low-index faces that aren't polar, each in its smallest cell, at chemical potentials midway between those of the film's equilibria with its two neighbouring solids. In rev-vdW-DF2's tests of this slab with Cl, CO and an adatom, a finer k-mesh than the energies' moved an energy of adsorption by up to 0.007 eV (0.5%), a wider cell (where the site was the same) by 0.009 eV (0.7%), and more held layers by 0.07 eV (5.0%), where the percentages are of those energies' mean size. The film is taken to be this form of the crystal, though it may grow in another, or be amorphous.", "method": "Plane-wave PAW DFT. rev-vdW-DF2 made the structures and vibrations, from starts that learned potentials proposed, and r²SCAN+rVV10, optB88-vdW and RPBE are single points on those structures. optB88-vdW is close kin to rev-vdW-DF2, so their agreement shows little, and RPBE has no dispersion, so it binds large fragments too weakly. A star marks what is adsorbed. Each fragment is alone in its cell on a clean face, where a film that grows is crowded and rough. Energies are electronic, with no zero-point energy unless they say so. The slab is Ni48Si24, with its lowest 32 atoms held, in a cell of 1.05 nm² by 22.5 Å, with a dipole correction. Its k-mesh is 2×2 shifted for structures and 3×3 for energies, which are extrapolated from a Gaussian smearing of 0.2 eV. Each energy had a search for lower electronic states. rev-vdW-DF2's also tested for a magnet, and the other methods have spin only where it found one. Free molecules and solids were relaxed in rev-vdW-DF2 too, in cells and meshes of their own, and each method has one cutoff for them and the slab. Atoms count as bonded within 1.22 times the sum of their covalent radii plus 0.1 Å, and hollows of different stacking aren't told apart. Wavenumbers are with the slab held still, so by the reduced mass the stretch of a bond to one of its atoms is too low, by up to about half where that atom is much the lighter.", "search": "The learned potential PET-MAD relaxed 32 starts, which were made by docking it at random sites. It then tried 16 changes to the lowest. Another learned potential relaxed 48 more starts. DFT relaxed 2 of the proposed structures.", "known_errors": ["Against 9 binding energies of H, O and small molecules on Ru, Rh and Ir, derived from measurements, the mean absolute error was 0.33 eV (29% of the mean size) in rev-vdW-DF2, 0.49 (43%) in r²SCAN+rVV10, 0.33 (29%) in optB88-vdW and 0.29 (25%) in RPBE. In rev-vdW-DF2, all of them were too strong. RPBE's error is mostly that of NH₃ and two alkanes, which it binds too weakly or not at all. In rev-vdW-DF2, 7 differences between them of over 0.2 eV (0.61 on average) were 25% off, and 100% had the right sign. So rev-vdW-DF2 missed our pass mark (0.2 eV and 25%, with differences under 50% off and 85% right in sign). Trends between faces are barely tested. No measured case had a halogen, a precursor or a large ligand, or was on Mo or a compound.", "A random 75 early fragments were searched again, about three times as hard and from another seed. In rev-vdW-DF2 that found a state over 0.1 eV lower (3% of a mean formation energy) in 6 of them, by at most 0.8 eV. The larger ones among them had had about 50 to 65 starts on PET-MAD, where later ones have 112."], "formation_energy_eV": {"reaction": "H2O(g) → OH* + 0.5 H2(g)", "rev-vdW-DF2": -0.66, "r²SCAN+rVV10": -0.8, "optB88-vdW": -0.7, "RPBE": -0.26, "range": "0.54 eV, 89% of their mean size (0.14 eV without RPBE)", "signs": "agree"}, "in_rev-vdW-DF2": {"bonded": "O to 1 Ni and 1 Si", "bonds_to_the_slab_Å": {"O1–Si(s)": [1.76], "O1–Ni(s)": [2.06]}, "own_bonds_Å": {"O1–H2": 0.98}, "bader_charge_e": -0.74, "bader_charges_e": {"O1": -1.31, "H2": 0.57}, "work_function_eV": {"clean": 4.95, "with_it": 4.76}, "d_band_centre_of_the_bonded_atoms_when_clean_eV": -1.33, "largest_move_of_a_slab_atom_Å": 0.1, "wavenumbers_cm-1": "147 244 487 565 813 3604", "poses_and_their_eV_above_it_on_the_structures_mesh": [["O to 1 Ni and 1 Si", 0.0], ["O to 1 Ni and 1 Si", 0.03]], "structure_Å": "O1 0.00 0.00 1.04; H2 0.48 -0.72 1.50; Si(s) -0.40 -0.37 -0.63; Ni(s) 1.23 1.32 0.07"}, "run_times": ["a search for a fragment's poses with the learned potential PET-MAD (74 atoms): 180 s on 16 vCPUs (AMD EPYC).", "relaxations with a learned potential, and not DFT (74 atoms): 3 s on one shared H100.", "rev-vdW-DF2 relaxation of a slab, 3 runs (72 to 74 atoms): 23 to 92 s each on 16 vCPUs (AMD EPYC, Intel Xeon).", "rev-vdW-DF2 single point on a slab, with a search for lower electronic states, 3 runs (72 to 74 atoms): 21 to 464 s each on 16 vCPUs (AMD EPYC).", "r²SCAN+rVV10 single point on a slab, with a search for lower electronic states, 2 runs (72 to 74 atoms): 89 to 132 s each on 16 vCPUs (AMD EPYC).", "optB88-vdW single point on a slab, with a search for lower electronic states, 2 runs (72 to 74 atoms): 32 to 67 s each on 16 vCPUs (AMD EPYC).", "RPBE single point on a slab, with a search for lower electronic states, 2 runs (72 to 74 atoms): 26 to 46 s each on 16 vCPUs (AMD EPYC).", "rev-vdW-DF2 force constants of an adsorbate by finite differences in the DFT code (74 atoms): 258 s on 16 vCPUs (AMD EPYC)."]}